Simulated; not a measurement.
{"material": "amorphous ErNbO₄ on Si₃Ge", "family": "amorphous insulators on silicon, germanium and other cubic channels", "design": {"channel": "Si3Ge", "host": "Nb", "guest": "Er", "share": 0.5, "nitrogen": 0}, "what": "one cell of amorphous ErNbO₄", "formula": "Er17Nb17O68", "method": "Quenched from the melt with the learned potential PET-MAD, which also gave the vibrations, and relaxed with its cell in r²SCAN (our DFT code). The gap with vibrations is from one snapshot, so its difference from the gap at rest is noisy. A gap is at Γ. It passes over one filled level for every 20 anions, and up to as many empty ones that are spread over fewer than ten atoms. The number of empty levels that are passed over is 2 in r²SCAN, 2 in HSE06, and in dielectric-dependent PBE0 2 at rest and 3 in the snapshot. So those four gaps may not all end on the same level. With 2 empty levels passed over in each, and the same filled ones, the gaps would be 3.42, 4.49, 5.21 and 4.95 eV. Our DFT code is version 0.2.0, and VASP is version 6.6.1, in our patched build r10. PET-MAD gives forces in two ways, as the gradient of its energy and by a quicker direct prediction, which needn't agree with it. This cell was quenched with the gradient, and the glasses in the method's own check against measurements with the direct forces. The optical permittivity is from r²SCAN in VASP.", "check_against_measurements": {"summary": "This method failed its check, against internal photoemission from one group on 12 channels and photoemission from seven groups on silicon. Between channels, a change in the insulator's conduction edge over the channel's valence edge was 0.68 eV off (root mean square), where 0.5 was allowed and predicting no change gives 0.70. A change of insulator was 0.69 eV off for electrons, against 0.64, and 0.87 for holes, against 0.92. Without silica, both were about twice as far off as predicting no change. Against internal photoemission, the conduction edges of insulators other than silica lay 0.5 eV too low on silicon, on average, and 0.5 eV too high on germanium. Barriers for holes were 0.7 eV too high on average, and Al₂O₃'s and HfO₂'s on silicon 0.9 to 2.3 eV too high. Nine of the alloy channels weren't compared, SiGe among them. The channel's gap, which the barrier for electrons subtracts, is unchecked, as are the density, the permittivity and the bonds.", "properties": {}}, "known_limit": "Where our DFT code holds a lanthanide's 4f shell in the core, it uses pslibrary's PAW files with an added f projector. That projector was set by agreement with VASP, so a repeat in VASP isn't wholly independent.", "caveats": ["The learned potential treated Er as Y. DFT has Er with its 4f shell in the core, so the edges leave out any 4f levels.", "By our own rule, a cell is partly crystallised if its cations' strongest Bragg peak is over half a perfect crystal's. Glassy ones have 0.15 to 0.4 of it, and some lie between.", "The hybrid's gaps of these glasses can miss those of real films by about 2 eV either way. Silica's is 9.9 eV against a measured 8.9 (Afanas'ev and Stesmans, 2000)."], "quench_ps": 13.8, "partly_crystallised": false, "density_g_cm3": 6.304, "optical_permittivity_zz": 4.082, "gap_ev": {"r2scan": 3.421, "hse06": 4.492, "dielectric_dependent_pbe0": 5.211, "dielectric_dependent_pbe0_with_vibrations": 5.141}, "cations": {"Er": {"anions_around": 7.176, "median_bond_angstrom": 2.308}, "Nb": {"anions_around": 5.588, "median_bond_angstrom": 1.951}}, "largest_force_left_ev_angstrom": 0.036, "structure_from_learned_potential": {"lattice_angstrom": [[11.536, 0.0, 0.0], [0.0, 11.536, 0.0], [0.0, 0.0, 11.536]], "sites_fractional": [["O", 0.5448, 0.1121, 0.8367], ["O", 0.8727, 0.2453, 0.5276], ["O", 0.1103, 0.3244, 0.6192], ["O", 0.4346, 0.5479, 0.7784], ["Nb", 0.5914, 0.6737, 0.4362], ["O", 0.9075, 0.9243, 0.7395], ["O", 0.2425, 0.8388, 0.0188], ["O", 0.7852, 0.9995, 0.5485], ["O", 0.6004, 0.1273, 0.6172], ["Nb", 0.0532, 0.9025, 0.805], ["Er", 0.8539, 0.8232, 0.5728], ["Er", 0.4363, 0.8603, 0.2791], ["O", 0.6953, 0.4741, 0.7108], ["O", 0.9432, 0.6868, 0.2809], ["Er", 0.4829, 0.0094, 0.9725], ["O", 0.6321, 0.8515, 0.643], ["O", 0.0503, 0.962, 0.955], ["Er", 0.6057, 0.4586, 0.1575], ["Nb", 0.234, 0.3965, 0.6896], ["O", 0.1953, 0.5444, 0.6347], ["O", 0.1106, 0.1204, 0.0948], ["O", 0.9346, 0.906, 0.3958], ["O", 0.2722, 0.2347, 0.7939], ["O", 0.162, 0.9609, 0.6935], ["Er", 0.3532, 0.4487, 0.9962], ["O", 0.5324, 0.328, 0.7705], ["Er", 0.9142, 0.1528, 0.0326], ["Nb", 0.0644, 0.8105, 0.3781], ["O", 0.5936, 0.1289, 0.0738], ["O", 0.5485, 0.6085, 0.5769], ["O", 0.5447, 0.032, 0.2929], ["O", 0.4374, 0.6819, 0.371], ["O", 0.7886, 0.1029, 0.9111], ["O", 0.0847, 0.3982, 0.3238], ["Nb", 0.5301, 0.4636, 0.6839], ["Er", 0.0983, 0.5341, 0.467], ["O", 0.0945, 0.7516, 0.8145], ["Er", 0.5891, 0.9933, 0.4869], ["Nb", 0.7072, 0.2432, 0.5593], ["Nb", 0.4053, 0.727, 0.0297], ["Nb", 0.2946, 0.9057, 0.5936], ["O", 0.6555, 0.664, 0.8254], ["Er", 0.9489, 0.2777, 0.7139], ["O", 0.3826, 0.3759, 0.613], ["O", 0.808, 0.1193, 0.2139], ["Nb", 0.5707, 0.7839, 0.7804], ["Nb", 0.8993, 0.4512, 0.0653], ["Er", 0.8844, 0.0952, 0.3998], ["Nb", 0.1239, 0.2803, 0.2332], ["O", 0.2289, 0.4543, 0.8394], ["O", 0.6533, 0.5753, 0.3199], ["O", 0.1665, 0.6651, 0.3331], ["O", 0.6242, 0.8993, 0.8748], ["O", 0.8599, 0.686, 0.7101], ["O", 0.5999, 0.8294, 0.3905], ["O", 0.0721, 0.1554, 0.3295], ["O", 0.0402, 0.2023, 0.8746], ["O", 0.9978, 0.3183, 0.1184], ["O", 0.4949, 0.5993, 0.059], ["O", 0.5278, 0.3702, 0.015], ["O", 0.3868, 0.9357, 0.4531], ["O", 0.4507, 0.4689, 0.2671], ["Nb", 0.8338, 0.5908, 0.3435], ["Er", 0.2582, 0.6529, 0.7859], ["O", 0.597, 0.3608, 0.5269], ["Nb", 0.6421, 0.144, 0.2279], ["O", 0.6947, 0.1535, 0.414], ["O", 0.3299, 0.7215, 0.1855], ["O", 0.4195, 0.7786, 0.8626], ["O", 0.0243, 0.5482, 0.0511], ["O", 0.2481, 0.5098, 0.1636], ["O", 0.4896, 0.8567, 0.0913], ["O", 0.4021, 0.9827, 0.6807], ["O", 0.2765, 0.6289, 0.9754], ["O", 0.3157, 0.7578, 0.6317], ["O", 0.2813, 0.2537, 0.2836], ["O", 0.9083, 0.4984, 0.4422], ["O", 0.0921, 0.8602, 0.1995], ["O", 0.8116, 0.5475, 0.9563], ["O", 0.0257, 0.7242, 0.5086], ["Er", 0.4235, 0.3328, 0.4093], ["Nb", 0.1951, 0.1909, 0.9351], ["O", 0.5896, 0.2919, 0.2606], ["O", 0.8076, 0.3203, 0.005], ["O", 0.2838, 0.4772, 0.4201], ["O", 0.29, 0.0593, 0.9678], ["Er", 0.26, 0.0863, 0.3763], ["O", 0.1692, 0.9172, 0.4496], ["Er", 0.6476, 0.2549, 0.9128], ["Er", 0.4308, 0.177, 0.6913], ["Nb", 0.3257, 0.5694, 0.2934], ["Er", 0.7225, 0.0283, 0.7564], ["O", 0.8106, 0.4883, 0.198], ["O", 0.2951, 0.9889, 0.2132], ["O", 0.9278, 0.4513, 0.7645], ["O", 0.3779, 0.17, 0.4954], ["Er", 0.1423, 0.675, 0.1202], ["O", 0.2342, 0.3029, 0.0399], ["O", 0.7664, 0.6907, 0.4626], ["Nb", 0.8114, 0.5608, 0.7895], ["Nb", 0.1784, 0.9617, 0.0991], ["O", 0.7612, 0.2311, 0.7203]]}, "structure_after_r2scan": {"lattice_angstrom": [[11.136, 0.077, 0.157], [0.077, 11.788, 0.118], [0.157, 0.118, 11.062]], "sites_fractional": [["O", 0.5354, 0.1043, 0.8359], ["O", 0.8815, 0.2386, 0.5334], ["O", 0.0978, 0.376, 0.6251], ["O", 0.4178, 0.5402, 0.7729], ["Nb", 0.6105, 0.6986, 0.4299], ["O", 0.8908, 0.894, 0.7648], ["O", 0.2576, 0.8689, 0.9884], ["O", 0.7938, 0.9906, 0.5624], ["O", 0.5971, 0.1216, 0.6131], ["Nb", 0.0322, 0.8686, 0.8447], ["Er", 0.8538, 0.8109, 0.5807], ["Er", 0.4531, 0.8751, 0.2593], ["O", 0.7084, 0.4641, 0.7088], ["O", 0.967, 0.6743, 0.2702], ["Er", 0.4367, 0.964, 0.8963], ["O", 0.6325, 0.8113, 0.5755], ["O", 0.0308, 0.9692, 0.9707], ["Er", 0.6242, 0.4587, 0.1436], ["Nb", 0.2357, 0.4289, 0.6981], ["O", 0.2013, 0.5757, 0.6352], ["O", 0.112, 0.1241, 0.0968], ["O", 0.937, 0.9019, 0.3946], ["O", 0.2679, 0.265, 0.7919], ["O", 0.159, 0.8547, 0.7216], ["Er", 0.351, 0.4604, 0.0001], ["O", 0.5322, 0.3261, 0.7709], ["Er", 0.9071, 0.1463, 0.0394], ["Nb", 0.0727, 0.8093, 0.3803], ["O", 0.5871, 0.1335, 0.0798], ["O", 0.5584, 0.6131, 0.5825], ["O", 0.5347, 0.0482, 0.3023], ["O", 0.4475, 0.7019, 0.3697], ["O", 0.7825, 0.0927, 0.9192], ["O", 0.0914, 0.4003, 0.3212], ["Nb", 0.5314, 0.4581, 0.6789], ["Er", 0.0994, 0.5351, 0.4705], ["O", 0.0621, 0.729, 0.9114], ["Er", 0.6082, 0.988, 0.4786], ["Nb", 0.7093, 0.2387, 0.5607], ["Nb", 0.4173, 0.7257, 0.0257], ["Nb", 0.2982, 0.8968, 0.5946], ["O", 0.6358, 0.6545, 0.8134], ["Er", 0.9413, 0.2973, 0.7225], ["O", 0.3855, 0.3855, 0.607], ["O", 0.8171, 0.1076, 0.2168], ["Nb", 0.543, 0.7455, 0.7193], ["Nb", 0.9022, 0.4359, 0.0414], ["Er", 0.8975, 0.0892, 0.4021], ["Nb", 0.1293, 0.2821, 0.2318], ["O", 0.2067, 0.475, 0.8525], ["O", 0.6647, 0.5922, 0.309], ["O", 0.1809, 0.6737, 0.3439], ["O", 0.5921, 0.8867, 0.7796], ["O", 0.87, 0.6662, 0.7252], ["O", 0.6234, 0.8421, 0.3484], ["O", 0.0837, 0.1558, 0.3404], ["O", 0.0325, 0.2081, 0.8693], ["O", 0.9974, 0.3101, 0.1128], ["O", 0.506, 0.5991, 0.0559], ["O", 0.5208, 0.3742, 0.0145], ["O", 0.4027, 0.939, 0.463], ["O", 0.4675, 0.4832, 0.2694], ["Nb", 0.8454, 0.5797, 0.3301], ["Er", 0.2408, 0.6783, 0.7917], ["O", 0.6013, 0.3604, 0.524], ["Nb", 0.6437, 0.1517, 0.2275], ["O", 0.7094, 0.1478, 0.4158], ["O", 0.3358, 0.7374, 0.1796], ["O", 0.4139, 0.7714, 0.8484], ["O", 0.0224, 0.5362, 0.0549], ["O", 0.2554, 0.5268, 0.167], ["O", 0.4976, 0.8645, 0.0609], ["O", 0.3498, 0.0027, 0.7014], ["O", 0.2782, 0.6407, 0.9764], ["O", 0.3703, 0.7602, 0.633], ["O", 0.2935, 0.2553, 0.2799], ["O", 0.9089, 0.4957, 0.4501], ["O", 0.101, 0.857, 0.1949], ["O", 0.7656, 0.5453, 0.9864], ["O", 0.0256, 0.7227, 0.5146], ["Er", 0.4275, 0.3394, 0.4004], ["Nb", 0.1893, 0.2097, 0.9379], ["O", 0.5942, 0.2984, 0.2655], ["O", 0.7831, 0.3053, 0.0307], ["O", 0.2887, 0.4837, 0.4212], ["O", 0.283, 0.0789, 0.9498], ["Er", 0.276, 0.0928, 0.3752], ["O", 0.1748, 0.9185, 0.4637], ["Er", 0.6331, 0.2412, 0.9237], ["Er", 0.4243, 0.1864, 0.689], ["Nb", 0.3405, 0.5842, 0.2977], ["Er", 0.721, 0.0282, 0.7609], ["O", 0.8246, 0.4713, 0.1995], ["O", 0.2992, 0.9919, 0.2107], ["O", 0.9119, 0.4369, 0.8474], ["O", 0.376, 0.1813, 0.4995], ["Er", 0.1302, 0.6706, 0.1177], ["O", 0.2315, 0.3151, 0.0512], ["O", 0.7868, 0.6918, 0.4518], ["Nb", 0.7906, 0.5587, 0.8126], ["Nb", 0.1814, 0.9681, 0.0936], ["O", 0.7582, 0.2269, 0.7285]]}, "run_times": ["r²SCAN and HSE06 on the channel's crystal in our DFT code (8 atoms): 120 s on 16 vCPUs (Intel Xeon).", "melt and quench of the insulator on the channel with PET-MAD, 10 runs (218 atoms): 620 to 1,267 s each on 16 vCPUs (AMD EPYC, Intel Xeon).", "r²SCAN relaxation of the stack in our DFT code, 10 runs (218 atoms): 246 to 762 s each on 16 vCPUs (AMD EPYC, Intel Xeon).", "melt, quench and vibrations of the glass with PET-MAD, on its energy's gradient, 6 runs (102 atoms): 3,165 to 3,286 s each on 4 vCPUs (AMD EPYC).", "r²SCAN relaxation of the glass in our DFT code, 6 runs (102 atoms): 200 to 602 s each on 16 vCPUs (AMD EPYC).", "levels of the glass in our DFT code, once with HSE06 and twice with dielectric-dependent PBE0, 6 runs (102 atoms): 244 to 288 s each on 16 vCPUs (AMD EPYC)."]}